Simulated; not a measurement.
{"formula": "Ca2Ir3O8", "space_group": "C2/m", "property": "a calculation that gave no result", "of": {"calculation": "magnetocrystalline anisotropy", "settings": {"functional": "r2SCAN", "self-consistent": false}}, "method": {"name": "magnetocrystalline anisotropy, for the crystal as relaxed in r²SCAN", "program": "dft"}, "notes": ["The remaining notes are on the crystal's structure and ground state.", "The ground state's two gaps alone don't show whether spin–orbit coupling has inverted the bands.", "The magnetic orders were compared without spin–orbit coupling, which is strong on Ir, and can change which is lowest.", "r²SCAN can choose the wrong magnetic order, or give one to a crystal that really has none."], "caution": "The crystal's structure or ground state is in some doubt; see the notes after the results.", "structure": {"cell": {"a": 10.878, "b": 6.293, "c": 5.288, "beta": 111.01}, "sites": [["Ca", "4i", 0.2787, 0, 0.8392], ["Ir", "2a", 0, 0, 0], ["Ir", "4h", 0, 0.2556, 0.5], ["O", "4i", 0.0979, 0, 0.4154], ["O", "4i", 0.4003, 0, 0.5577], ["O", "8j", 0.1051, 0.2216, 0.8951]], "relaxed_in": "r²SCAN", "starting_structure": "a calculated one from the Alexandria database"}, "ground_state": {"method": "r²SCAN", "program": "dft", "energy_above_hull_meV_per_atom": 55, "magnetic_order": "antiferromagnetic"}, "notes_on_the_results": {"notes": ["The anisotropy is not settled, since second variation couldn't be solved, and self-consistent runs alone aren't made for an order of so low a symmetry. The finest k-mesh has 60 points, with a smearing of 0.05 eV.", "The remaining notes are on the crystal's structure and ground state.", "In its magnetic order, a distortion strains the crystal by up to 0.6% and shifts atoms by up to 0.02 Å, which is averaged out in the structure that is given.", "Without a U, the gap in r²SCAN of a compound with moments on an open d shell can be several times too narrow."]}, "run_times": {"this_calculation": ["r²SCAN single point with force-theorem magnetic anisotropy, stopped by an error (26 atoms, 60 k-points, spin-polarised): 1.7 min on 16 vCPUs (AMD EPYC).", "r²SCAN single point (26 atoms, 60 k-points, spin-polarised): 56 s on 16 vCPUs (AMD EPYC).", "pymatgen, Ewald sums of magnetic dipoles: 1 s on 4 vCPUs (Intel Xeon).", "Together these used 42 vCPU-minutes."]}}